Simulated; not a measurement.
{"formula": "Eu5Rh2", "space_group": "C2/c", "property": "magnetic moments under pressure", "method": {"name": "r²SCAN, from cells of slightly less and more volume with the shape and atoms relaxed, at 0 K", "program": "dft", "known_error": "In our tests of r²SCAN on three strongly magnetic metals, the net moment's fall with pressure was within 12% of the measured one in two of them, but three times too small in YFe₂, and in 29 crystals whose d ln m/d ln V was 1 or more, another meta-GGA found no magnetic order in half, and typically differed by a factor of two in the rest."}, "notes": ["The remaining notes are on the crystal's structure and ground state.", "r²SCAN puts Eu's filled 4f levels too high, which narrows the gap of a compound of divalent Eu or closes it, and its volume can be 5% too small.", "r²SCAN can choose the wrong magnetic order in a metal."], "values": {"log_moment_slope_with_log_volume": 0.0, "hydrostatic_bulk_modulus_GPa": 34.8}, "structure": {"cell": {"a": 16.431, "b": 6.641, "c": 7.616, "beta": 96.94}, "sites": [["Eu", "4e", 0, 0.0757, 0.25], ["Eu", "8f", 0.0908, 0.3892, 0.918], ["Eu", "8f", 0.2165, 0.0811, 0.3181], ["Rh", "8f", 0.1106, 0.2123, 0.5805]], "relaxed_in": "r²SCAN", "starting_structure": "a calculated one from the Open Quantum Materials Database"}, "ground_state": {"method": "r²SCAN", "program": "dft", "energy_above_hull_meV_per_atom": 0, "magnetic_order": "ferromagnetic"}, "notes_on_the_results": {"notes": ["With 2% less and more volume (steps of 0.02 in ln V), and the shape and atoms relaxed, in the same magnetic order, the pressure changes by +0.72 and −0.67 GPa, which is a bulk modulus of 34.8 GPa. Each 1% of volume changes a by 0.36%, b by 0.42% and c by 0.21%, and the angles too.", "The integral of the spin density's size, which is 5.34 μB per atom, changes by 0.00% when squeezed and by +0.01% when stretched, so d ln m/d ln V is 0.00. The net moment changes by +0.024 and −0.021 μB per formula unit."]}, "run_times": {"this_property": ["r²SCAN relaxation in a fixed cell, 7 runs (14 atoms, 240 k-points, spin-polarised): from 78 s (2 steps) to 4.1 min (3 steps) on 16 vCPUs, summing to 16 min."]}}